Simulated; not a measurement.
{"formula": "FeMoO4Cl", "space_group": "P4/nmm", "property": "orbital make-up of the electronic states", "method": {"name": "r²SCAN+U (U = 2.5 eV on Fe and 2.7 eV on Mo), with Löwdin's projections of the states", "program": "our DFT code", "known_error": "In our tests on eleven compounds of Cr to Ni, VASP's U, which acts on other orbitals than our DFT code's, gave the d states 1 to 9 points more of the valence edge, in one made the lowest empty state another band's, and moved the d states' centre up by up to 0.4 eV and the anion's p down by up to 0.6 in the five where those were compared, while another choice of orbitals often changes a share by 10 to 60% of itself."}, "notes": ["Our DFT code projects the states on free atoms' orbitals, made orthogonal by Löwdin's method, and our own script averages over energy, so counts and shares are approximate.", "A shell's centre is the mean energy of the middle 80% of its filled states, over all its element's atoms, and its marks are the means around their 10% and 90% points. Its count includes its share of the bonds, so a formally empty shell has one too.", "What a shell has below the lowest energy that is counted, as in the 2s bands of N, O and F, is left out, so its count can be short.", "Energies are from the valence-band top, and states are counted down to −12 eV. A shell may have gaps between its marks, so its centre is a mean and needn't be a level. Weight in a distant band can pull a mark far out, and the centre too.", "The U lowers the filled states of the shell that it acts on and raises the empty ones, so these figures depend on its size.", "The shares of the highest filled and the lowest empty state are means over any states that are degenerate with them. Those within 0.3 eV can differ, since a flatter band nearby can outweigh that state.", "The rest of the states lies in shells that aren't named, such as most elements' outer s, or in no orbital, as between the atoms. Most metals' empty p shells aren't projected on, so their neighbours' counts and shares take in part of that weight.", "The remaining notes are on the crystal's structure and ground state.", "In our tests on oxides, the gap in r²SCAN with a U missed measured ones by 0.5 eV on average, and was about as often too wide as too narrow.", "r²SCAN+U can choose the wrong magnetic order, or give one to a crystal that really has none."], "values": {"filled_shells": {"Fe 3d": {"electrons_per_atom": 5.6, "centre_eV": -5.42, "lower_mark_eV": -6.7, "upper_mark_eV": -1.5}, "Mo 4d": {"electrons_per_atom": 3.3, "centre_eV": -3.82, "lower_mark_eV": -5.3, "upper_mark_eV": -2.4}, "O 2p": {"electrons_per_atom": 4.8, "centre_eV": -2.28, "lower_mark_eV": -4.8, "upper_mark_eV": -0.4}, "Cl 3p": {"electrons_per_atom": 5.6, "centre_eV": -0.93, "lower_mark_eV": -3.0, "upper_mark_eV": -0.2}}, "shares_within_0.3_eV_of_the_valence_band_top_percent": {"O 2p": 56, "Cl 3p": 38, "Fe 3d": 4, "Mo 4d": 1, "the rest": 2}, "shares_within_0.3_eV_of_the_conduction_band_bottom_percent": {"Fe 3d": 77, "Mo 4d": 10, "O 2p": 7, "Cl 3p": 4, "the rest": 2}, "shares_of_the_highest_filled_state_percent": {"Cl 3p": 47, "O 2p": 47, "Fe 3d": 4, "the rest": 2}, "shares_of_the_lowest_empty_state_percent": {"Fe 3d": 73, "Mo 4d": 18, "O 2p": 5, "Cl 3p": 1, "the rest": 3}}, "structure": {"origin_choice": 2, "cell": {"a": 6.712, "c": 5.276}, "sites": [["Fe", "2c", 0.25, 0.25, 0.2674], ["Mo", "2a", 0.75, 0.25, 0], ["O", "8i", 0.25, 0.5367, 0.1951], ["Cl", "2c", 0.25, 0.25, 0.6925]], "relaxed_in": "r²SCAN+U (U = 2.5 eV on Fe and 2.7 eV on Mo)", "starting_structure": "a measured one from the Crystallography Open Database"}, "ground_state": {"method": "r²SCAN+U", "program": "our DFT code", "energy_above_hull_meV_per_atom": 0, "magnetic_order": "antiferromagnetic"}, "run_times": {"this_property": ["Our DFT code, r²SCAN+U single point with density of states (28 atoms, 4×4×4 k-mesh, 9×9×9 k-mesh for the density of states, spin-polarised): 74 s on 16 vCPUs (AMD EPYC)."]}}